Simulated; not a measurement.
{"formula": "SrSnSe2", "space_group": "Cm", "property": "electronic permittivity and Born charges", "method": {"name": "HSE06 perturbation theory, with the ions held, on the structure from r²SCAN+rVV10", "program": "dft", "known_error": "In our tests of HSE06 on 19 crystals without moments, the electronic permittivity was typically 2% from the measured one, and at worst 35% too low."}, "notes": ["The indices and the reflectance, at normal incidence, hold well below the gap and above the vibrations, and the polarisability is by Clausius and Mossotti's relation. A single permittivity is a mean over directions, and the single index and the reflectance follow from the mean electronic permittivity. The principal indices are listed lowest first, and the birefringence is their spread.", "Tensors have x along a and y in the plane of a and b, and a Born tensor is that of the atom at its site's listed position, with a row for each direction of the field. An element's sites are numbered in the structure's order.", "The values leave out spin–orbit coupling."], "caution": "Some of these results are doubtful; see the notes after them.", "structure": {"cell": {"a": 6.189, "b": 6.137, "c": 6.192, "beta": 89.62}, "sites": [["Sr", "2a", 0, 0, 0], ["Sn", "2a", 0.4827, 0, 0.5201], ["Se", "2a", 0.0305, 0, 0.5023], ["Se", "2a", 0.4986, 0, 0.9703]], "relaxed_in": "r²SCAN+rVV10", "starting_structure": "a calculated one from the Alexandria database"}, "values": {"electronic_permittivity": 11.2, "refractive_index": 3.34, "principal_refractive_indices": [3.082, 3.228, 3.684], "birefringence": 0.601, "reflectance_below_the_gap": 0.291, "electronic_polarisability_Å3_per_formula_unit": 21.7, "electronic_permittivity_tensor": [[10.4, 0, 0.1], [0, 13.6, 0], [0.1, 0, 9.51]], "born_charges_e": [{"site": "Sr", "mean": 2.2, "tensor": [[2.24, 0, -0.05], [0, 2.15, 0], [-0.04, 0, 2.21]]}, {"site": "Sn", "mean": 4.04, "tensor": [[3.9, 0, 0.21], [0, 4.74, 0], [0.17, 0, 3.5]]}, {"site": "Se1", "mean": -3.6, "tensor": [[-4.16, 0, -0.06], [0, -4.91, 0], [-0.09, 0, -1.71]]}, {"site": "Se2", "mean": -2.65, "tensor": [[-1.98, 0, -0.11], [0, -1.97, 0], [-0.05, 0, -4.0]]}]}, "ground_state": {"method": "r²SCAN+rVV10", "program": "dft", "energy_above_hull_meV_per_atom": 18, "magnetic_order": "none"}, "notes_on_the_results": {"notes": ["The field's first k-mesh was too coarse, so HSE06's response is from a finer one.", "Where the gap without exact exchange is narrow or closed, as it is here, HSE06's electronic permittivity can be far off.", "The structure's stability wasn't tested in HSE06. In r²SCAN+rVV10 a vibration at Γ is imaginary, at 29i cm⁻¹.", "The remaining notes are on the crystal's structure and ground state.", "At its size, the gap in r²SCAN+rVV10 is typically 20 to 40% too narrow, by our tests, and can be under half the real one."]}, "run_times": {"this_property": ["HSE06 single point (4 atoms, 64 k-points): 12 s on 16 vCPUs (AMD EPYC).", "HSE06 DFPT permittivity and Born charges with their ground state (4 atoms, 64 k-points): 5.7 min on 16 vCPUs (AMD EPYC).", "HSE06 DFPT permittivity and Born charges with their ground state (4 atoms, 256 k-points, 1,152-point non-uniform k-mesh for the field's response in a reduced basis, 18-point k-mesh for the exact exchange in that response): 16 min on 32 vCPUs (AMD EPYC).", "Together these used 10 vCPU-hours."]}}